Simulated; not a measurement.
{"formula": "Mg2ScNbO6", "space_group": "R3", "property": "surface energy and band edges", "of": {"face": "(0 1 -1 2)", "terminations": ["half a plane of O, with O at 0.12 Å and 2 Mg at 0.43 Å beneath it as cut", "half a plane of O, with 2 O at 1.43 Å beneath it as cut"]}, "method": {"name": "r²SCAN on a slab", "program": "dft"}, "notes": ["The cut leaves half of one plane on each side, and a face that ends in a whole plane can have very different values.", "The cut breaks 10.4 Mg–O (2.02 to 2.20 Å), 5.2 Sc–O (2.02 to 2.23 Å) and 1.7 Nb–O (1.92 Å) bonds per nm², for the two new faces together.", "The slab's two sides differ, so its energy and stress are their means, and any pair of numbers is in the order of the terminations.", "The slab is bare and stoichiometric. A learned potential (PET-OMat) chose its cut.", "The remaining notes are on the crystal's structure and ground state.", "In a wide-gap oxide of Ti, V, Nb, Ta, Mo or W, the gap in r²SCAN is typically 0 to 15% below the measured edge of absorption, by our tests."], "caution": "Some of these results are doubtful; see the notes after them.", "values": {"mean_surface_energy_J_per_m2": null, "ionisation_energy_eV": null, "electron_affinity_eV": null}, "structure": {"cell": {"a": 5.201, "c": 14.048}, "sites": [["Mg", "3a", 0, 0, 0], ["Mg", "3a", 0, 0, 0.4969], ["Sc", "3a", 0, 0, 0.7118], ["Nb", "3a", 0, 0, 0.2074], ["O", "9b", 0.0324, 0.3447, 0.2696], ["O", "9b", 0.0401, 0.6702, 0.7735]], "relaxed_in": "r²SCAN", "starting_structure": "a calculated one from the Alexandria database", "slab": {"atoms": 100, "thickness_A": 19.0, "surface_cell": {"a": 7.62, "b": 7.62, "gamma": 86.2}}}, "ground_state": {"method": "r²SCAN", "program": "dft", "energy_above_hull_meV_per_atom": 21, "magnetic_order": "none"}, "notes_on_the_results": {"notes": ["Those differ slightly, which adds to the error of any difference between the runs, and can by itself fail a check.", "As cut, the slab has an electric field inside, from a polar cut or from charge that passes between its sides, and it wasn't relaxed. Another termination of this face needn't have one. Such a field tilts a slab's levels, and makes its energy depend on its thickness. So its figures are unreliable, and none is given as a value."], "on_the_method": {"known_error": "None applies, since it gives no value."}}, "run_times": {"this_property": ["The learned potential PET-OMat, first guess at the structure, which DFT may not use (10 atoms): 13 s on 4 vCPUs (AMD EPYC).", "The learned potential PET-OMat, screening and relaxations of candidate slabs, 6 runs (at most 128 atoms): from 1.9 min (1 face) to 8.2 min (14 faces) on 16 vCPUs (AMD EPYC), summing to 21 min.", "r²SCAN single point, 17 runs: from 19 s (40 atoms, 12 k-points, cell with vacuum) to 6.3 min (100 atoms, 64 k-points, cell with vacuum) on 16 vCPUs (AMD EPYC), summing to 23 min.", "r²SCAN single point, 8 runs: from 11 s (10 atoms, 96 k-points) to 33 s (40 atoms, 6 k-points, cell with vacuum) on 4 vCPUs (AMD EPYC), summing to 2.1 min.", "r²SCAN single point, 2 runs (50 atoms, cell with vacuum): 39 s (16 k-points) and 2.1 min (121 k-points) on 16 vCPUs (AMD EPYC).", "r²SCAN relaxation in a fixed cell, 2 runs (9 k-points, cell with vacuum): 30 s (40 atoms, 7 steps) and 46 s (60 atoms, 8 steps) on 16 vCPUs (AMD EPYC).", "r²SCAN single point with band energies (60 atoms, 12 k-points, bands at 29 k-points, cell with vacuum): 66 s on 16 vCPUs (AMD EPYC).", "r²SCAN single point with band energies (10 atoms, 4×4×4 k-mesh, bands at 1 k-point): 7 s on 4 vCPUs (AMD EPYC).", "HSE06 single point with band energies (10 atoms, 4×4×4 k-mesh, bands at 5 k-points): 16 s on 16 vCPUs (AMD EPYC).", "HSE06 single point (40 atoms, 6 k-points, cell with vacuum): 47 s on 16 vCPUs (AMD EPYC).", "Together these used 14 vCPU-hours.", "These runs were for 7 cuts of its faces together."]}}